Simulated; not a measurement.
{"material": "amorphous SiO₂/largely crystalline HfO₂ with an oxide layer of Ge, at 3.6×10¹⁴ cations/cm²", "family": "thinner and thicker dipole layers between amorphous silica and largely crystalline hafnia", "design": {"dopant": "Ge", "codopant": null, "share": 50, "cations": 4}, "added_cations_1e14_per_cm2": {"Ge": 3.63}, "method": "Learned potentials made this structure. NEP89 quenched the two films, and PET-MAD relaxed them, and then, with every mass set to 25 u, melted the middle of the stack at 5000 K, held it at 3200 K for 4.5 ps, cooled it to 1400 K in 9 ps and then to 100 K, and relaxed it. r²SCAN at 500 eV (PAW, Γ point, dipole correction) then relaxed it for up to 12 steps, towards 0.12 eV/Å. Atoms tagged 0 stayed where the potentials put them, and those tagged 2 moved as one body. The undoped stacks' and crystalline oxides' values were calculated beforehand in the DFT code, with the same PAW files. A threshold shift is the vacuum step of a blank, which is the same stack with a layer of HfO₂, less this stack's. The blank's layer has as many cations as this one. What HSE06 adds to the blank is taken from a blank with eight. No cell was tested for whether bonds still join the silica to the hafnia.", "check_against_measurements": "At this dose the method failed its check. With La, Al and Y, mean shifts from the blank were 0.165 V off, where predicting no shift gives 0.166, though the three came out in the measured order. From the stack with no layer, which wasn't the check's zero, they were 0.05 V off. The measured values were interpolated or scaled from other doses, and the other elements and quantities are unchecked at this one. No measured shift was compared for Ge.", "limits": "There is no silicon channel, gate metal or fixed charge, and the layer was put at the interface by hand. The potentials have no explicit long-range electrostatics. PET-MAD's energies favour large dipoles more than r²SCAN's do, so it probably exaggerates differences between layers. The slab's free faces can set its gap. The melt's height is fixed by an assumed volume for each oxide, which the added thickness mostly repeats.", "note": "This is one small glass. Its step scatters from glass to glass by 0.6 to 1.2 V, depending on the layer, so only the mean of many is a prediction. A state's shares are as the DFT code divides it among the atoms, and another division would give other shares.", "zero_of_the_shifts": "The blank only adds HfO₂ to HfO₂, which should shift nothing, yet its vacuum step lies 0.21 ± 0.05 V from that of the stack with no layer, for an unknown cause. So the zero of these shifts is unsure by about that much, and those from the blank were mostly more negative than the measured ones.", "threshold_shift_of_all_cells_V": {"mean": 0.013, "standard_error": 0.075, "cells": 125, "mean_from_the_stack_with_no_layer": 0.232}, "r2SCAN": {"vacuum_step_hafnia_less_silica_eV": -0.793, "slab_gap_eV": 3.69, "highest_filled_state_shares": {"O": 0.96, "Si": 0.0, "Hf": 0.04, "Ge": 0.0}, "lowest_empty_state_shares": {"O": 0.58, "Si": 0.08, "Hf": 0.06, "Ge": 0.28}, "threshold_shift_V": -0.822, "largest_force_left_eV_per_angstrom": 0.107, "dopants": {"Ge": {"effective_coordination_number": 4.04, "oxygen_bond_angstrom": 1.774, "share_of_its_oxygens_on_Si": 0.47, "share_of_its_oxygens_on_Hf": 0.65}}, "Si_O_Si_bridges": 40, "oxygens_on_one_Si": 16, "O_O_bonds": 0}, "structure_from_the_learned_potentials": {"cell_angstrom": [10.5, 10.5, 28.0], "elements": "O O Si O O O O Si O O O Si O O O Si O Si Si O O O O O O O Si O Si Si O O O Si O O Si O Si O Si O O O O Si O O Si O Si O O O O Si O O Si O O Si Si O O Si Si O Si Si O O O O Hf O O O O O O O O O Hf Hf O Hf Hf O O Hf O Hf O O O Hf O Hf Hf O O O O O O Hf Hf O O O Hf Hf O O Hf O Hf O O Hf O O O Hf O O O O Hf Hf O Hf O O O Hf O O O O Hf Hf O O O O Ge O O Ge Ge O Ge O", "tags": "100010011000011001001011001001101010111110011001111100111000010011110011221211122212221211122112112121212221221112121211222212211112221121112121111111111111", "positions_angstrom": [[6.477, 9.05, 9.967], [10.329, 9.98, 5.545], [3.38, 1.358, 6.248], [6.757, 5.049, 8.442], [0.683, 9.376, 10.078], [6.169, 8.656, 5.745], [4.841, 9.188, 7.927], [1.317, 6.942, 12.896], [7.563, 6.589, 12.579], [3.032, 5.545, 5.32], [8.821, 7.913, 5.621], [7.364, 7.682, 6.288], [7.902, 3.769, 6.473], [8.509, 7.228, 10.107], [3.319, 1.928, 10.555], [0.332, 0.782, 6.363], [10.494, 8.426, 7.653], [4.257, 2.046, 9.22], [10.331, 9.633, 8.742], [9.469, 2.91, 8.469], [9.128, 4.256, 10.751], [4.723, 3.605, 9.069], [5.699, 5.707, 10.748], [5.441, 0.918, 9.351], [10.488, 4.592, 6.765], [1.016, 7.548, 5.354], [10.228, 3.579, 9.755], [3.54, 8.05, 5.982], [9.413, 3.357, 6.908], [5.98, 6.48, 12.164], [0.301, 2.749, 13.31], [0.295, 0.471, 7.967], [0.498, 2.456, 10.631], [10.304, 8.426, 6.023], [5.254, 5.544, 13.365], [1.853, 0.997, 5.928], [0.433, 9.388, 11.68], [6.188, 9.522, 19.054], [3.693, 2.129, 12.121], [8.761, 1.876, 11.793], [10.385, 1.873, 12.023], [9.912, 2.078, 6.041], [6.963, 6.157, 5.985], [6.742, 3.323, 10.642], [0.812, 4.669, 9.24], [3.625, 4.202, 6.086], [1.872, 6.428, 7.485], [9.474, 8.799, 12.128], [7.816, 8.452, 9.304], [4.035, 9.557, 10.567], [5.974, 4.444, 9.736], [0.498, 0.388, 12.251], [3.558, 1.579, 7.855], [3.666, 2.724, 5.396], [4.881, 0.963, 12.405], [5.17, 9.813, 9.392], [0.92, 7.114, 14.435], [4.324, 0.111, 5.781], [2.386, 6.914, 6.002], [5.187, 4.408, 6.453], [7.48, 7.823, 7.888], [6.049, 2.689, 17.182], [4.714, 9.126, 6.326], [2.556, 3.998, 7.309], [6.786, 5.742, 15.815], [8.056, 3.336, 11.594], [3.654, 4.954, 13.365], [1.609, 8.444, 12.294], [6.7, 4.818, 6.83], [1.29, 4.928, 7.721], [5.363, 7.945, 12.191], [8.78, 9.742, 9.163], [6.405, 5.713, 22.616], [1.155, 8.467, 20.855], [1.16, 1.971, 14.918], [1.147, 5.739, 20.664], [5.334, 1.32, 16.532], [9.962, 8.851, 19.152], [6.085, 2.16, 18.701], [4.659, 8.469, 20.844], [4.658, 0.494, 20.658], [6.406, 0.463, 22.611], [6.938, 4.755, 18.485], [2.903, 5.714, 22.61], [9.908, 9.587, 21.153], [8.153, 1.75, 22.248], [0.495, 0.66, 17.682], [8.154, 6.999, 22.246], [0.933, 7.276, 18.937], [3.171, 9.622, 19.139], [3.154, 4.632, 14.856], [4.655, 1.752, 22.242], [4.654, 3.218, 20.853], [2.287, 10.076, 17.333], [6.46, 7.304, 18.082], [9.905, 8.152, 22.68], [2.829, 7.162, 19.221], [8.139, 8.58, 18.326], [6.403, 8.154, 22.667], [4.878, 0.569, 18.533], [4.655, 7.004, 22.237], [2.801, 1.741, 13.46], [6.403, 2.904, 22.677], [2.991, 1.398, 18.257], [1.151, 3.215, 20.852], [9.902, 5.71, 22.616], [8.161, 8.464, 20.855], [6.686, 4.104, 14.643], [9.9, 4.334, 21.146], [9.902, 2.902, 22.673], [4.284, 9.442, 17.097], [9.494, 5.186, 15.858], [4.5, 8.006, 18.577], [2.902, 4.335, 21.146], [8.162, 0.009, 17.618], [2.908, 8.153, 22.667], [10.426, 6.92, 16.099], [9.908, 0.461, 22.625], [8.782, 4.666, 17.623], [10.06, 3.705, 18.804], [2.902, 2.903, 22.673], [2.908, 9.586, 21.142], [8.161, 0.488, 20.668], [4.656, 5.739, 20.66], [1.321, 5.928, 17.256], [1.153, 1.75, 22.245], [2.909, 0.462, 22.609], [2.628, 4.02, 18.842], [2.575, 0.626, 15.612], [5.009, 3.955, 16.916], [2.903, 4.75, 16.929], [6.405, 4.335, 21.147], [8.151, 3.21, 20.853], [1.152, 7.001, 22.244], [9.379, 6.602, 18.087], [9.258, 8.661, 16.408], [8.152, 5.738, 20.664], [1.307, 2.517, 18.593], [5.386, 2.7, 14.363], [1.237, 8.404, 17.205], [1.15, 0.492, 20.664], [0.018, 6.292, 12.101], [6.412, 9.587, 21.142], [4.386, 0.955, 14.688], [7.436, 3.132, 16.391], [10.097, 0.781, 15.235], [2.661, 6.056, 12.687], [4.346, 9.585, 13.938], [5.953, 5.7, 17.34], [7.776, 3.933, 13.052], [4.273, 6.315, 17.288], [9.62, 10.46, 16.697], [9.017, 7.133, 11.769], [1.472, 3.122, 16.571], [4.601, 9.532, 12.237], [3.828, 3.736, 12.289]]}, "structure_after_r2SCAN": {"cell_angstrom": [10.5, 10.5, 28.0], "elements": "O O Si O O O O Si O O O Si O O O Si O Si Si O O O O O O O Si O Si Si O O O Si O O Si O Si O Si O O O O Si O O Si O Si O O O O Si O O Si O O Si Si O O Si Si O Si Si O O O O Hf O O O O O O O O O Hf Hf O Hf Hf O O Hf O Hf O O O Hf O Hf Hf O O O O O O Hf Hf O O O Hf Hf O O Hf O Hf O O Hf O O O Hf O O O O Hf Hf O Hf O O O Hf O O O O Hf Hf O O O O Ge O O Ge Ge O Ge O", "tags": "100010011000011001001011001001101010111110011001111100111000010011110011221211122212221211122112112121212221221112121211222212211112221121112121111111111111", "positions_angstrom": [[6.488, 9.05, 9.97], [10.329, 9.98, 5.545], [3.38, 1.358, 6.248], [6.757, 5.049, 8.442], [0.678, 9.326, 10.071], [6.169, 8.656, 5.745], [4.841, 9.188, 7.927], [1.344, 6.809, 12.8], [7.623, 6.461, 12.568], [3.032, 5.545, 5.32], [8.821, 7.913, 5.621], [7.364, 7.682, 6.288], [7.902, 3.769, 6.473], [8.5, 7.202, 10.089], [3.327, 1.857, 10.535], [0.332, 0.782, 6.363], [10.494, 8.426, 7.653], [4.266, 2.034, 9.217], [10.331, 9.633, 8.742], [9.469, 2.91, 8.469], [9.148, 4.187, 10.759], [4.723, 3.605, 9.069], [5.732, 5.641, 10.753], [5.443, 0.897, 9.348], [10.488, 4.592, 6.765], [1.016, 7.548, 5.354], [10.256, 3.542, 9.753], [3.54, 8.05, 5.982], [9.413, 3.357, 6.908], [6.03, 6.383, 12.175], [0.239, 2.641, 13.267], [0.295, 0.471, 7.967], [0.521, 2.387, 10.592], [10.304, 8.426, 6.023], [5.272, 5.444, 13.345], [1.853, 0.997, 5.928], [0.45, 9.292, 11.676], [6.116, 9.235, 18.908], [3.711, 2.019, 12.105], [8.768, 1.754, 11.676], [10.383, 1.775, 11.962], [9.912, 2.078, 6.041], [6.963, 6.157, 5.985], [6.771, 3.245, 10.556], [0.827, 4.646, 9.24], [3.625, 4.202, 6.086], [1.872, 6.428, 7.485], [9.502, 8.69, 12.142], [7.82, 8.443, 9.307], [4.025, 9.45, 10.516], [5.993, 4.407, 9.723], [0.511, 0.3, 12.235], [3.558, 1.579, 7.855], [3.666, 2.724, 5.396], [4.858, 0.798, 12.38], [5.177, 9.792, 9.387], [0.875, 6.868, 14.324], [4.324, 0.111, 5.781], [2.386, 6.914, 6.002], [5.187, 4.408, 6.453], [7.48, 7.823, 7.888], [6.0, 2.414, 17.099], [4.714, 9.126, 6.326], [2.556, 3.998, 7.309], [6.76, 5.474, 15.792], [8.065, 3.219, 11.53], [3.679, 4.847, 13.302], [1.631, 8.345, 12.276], [6.7, 4.818, 6.83], [1.29, 4.928, 7.721], [5.464, 7.871, 12.167], [8.784, 9.733, 9.168], [6.335, 5.398, 22.475], [1.085, 8.152, 20.715], [1.071, 1.729, 14.822], [1.077, 5.424, 20.523], [5.286, 1.052, 16.431], [9.895, 8.575, 19.009], [6.024, 1.857, 18.603], [4.589, 8.154, 20.703], [4.588, 0.179, 20.518], [6.335, 0.148, 22.471], [6.85, 4.427, 18.427], [2.833, 5.399, 22.469], [9.838, 9.272, 21.012], [8.083, 1.435, 22.108], [0.41, 0.387, 17.525], [8.084, 6.684, 22.105], [0.879, 6.987, 18.815], [3.085, 9.319, 18.993], [3.16, 4.511, 14.776], [4.585, 1.437, 22.102], [4.584, 2.902, 20.712], [2.213, 9.795, 17.197], [6.397, 6.999, 18.027], [9.835, 7.837, 22.54], [2.769, 6.862, 19.106], [8.075, 8.296, 18.205], [6.333, 7.839, 22.527], [4.81, 0.275, 18.412], [4.585, 6.689, 22.096], [2.769, 1.639, 13.398], [6.333, 2.589, 22.536], [2.905, 1.098, 18.134], [1.081, 2.9, 20.712], [9.832, 5.395, 22.475], [8.091, 8.149, 20.715], [6.649, 3.867, 14.588], [9.83, 4.019, 21.005], [9.832, 2.587, 22.533], [4.206, 9.173, 16.956], [9.444, 4.886, 15.758], [4.427, 7.723, 18.449], [2.831, 4.02, 21.005], [8.081, -0.294, 17.464], [2.838, 7.838, 22.526], [10.368, 6.63, 15.977], [9.838, 0.146, 22.484], [8.699, 4.407, 17.528], [9.997, 3.436, 18.665], [2.832, 2.588, 22.532], [2.838, 9.271, 21.001], [8.09, 0.173, 20.527], [4.586, 5.424, 20.52], [1.265, 5.652, 17.135], [1.083, 1.435, 22.104], [2.839, 0.147, 22.469], [2.567, 3.714, 18.729], [2.488, 0.385, 15.489], [4.953, 3.669, 16.828], [2.842, 4.478, 16.834], [6.335, 4.02, 21.006], [8.081, 2.895, 20.712], [1.082, 6.686, 22.104], [9.299, 6.339, 17.953], [9.201, 8.377, 16.241], [8.082, 5.423, 20.523], [1.237, 2.22, 18.487], [5.339, 2.49, 14.3], [1.158, 8.123, 17.087], [1.08, 0.177, 20.523], [0.076, 6.205, 11.929], [6.341, 9.272, 21.001], [4.311, 0.739, 14.625], [7.386, 2.852, 16.305], [9.992, 0.538, 15.094], [2.703, 5.946, 12.593], [4.193, 9.386, 13.856], [5.885, 5.404, 17.296], [7.735, 3.758, 12.992], [4.218, 6.034, 17.198], [9.54, 10.166, 16.54], [9.048, 7.036, 11.728], [1.442, 2.858, 16.455], [4.577, 9.386, 12.182], [3.891, 3.625, 12.244]]}, "run_times": ["melt and quench of 2 cells with the learned potential PET-MAD, 64 runs (156 atoms): 2,518 to 5,607 s each on 4 vCPUs (AMD EPYC, Intel Xeon).", "r²SCAN relaxation, 128 runs (156 atoms): 89 to 1,239 s each on 16 vCPUs (AMD EPYC, Intel Xeon).", "HSE06 single point, 3 runs (156 atoms): 444 to 1,556 s each on 16 vCPUs (AMD EPYC, Intel Xeon)."]}